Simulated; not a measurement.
{"formula": "Sc5Si2Te", "space_group": "I4/mcm", "property": "Bader charges", "method": {"name": "r²SCAN, with Bader's analysis of an all-electron density by linearised augmented plane waves (LAPW), on the structure that was relaxed by PAW", "program": "The DFT code, after a first analysis in the DFT code", "known_error": "LAPW is used since a first analysis by PAW showed a very flat density between the atoms. There a small change of the density can create, remove or multiply the electrons outside the atoms, and the DFT code warns that even a small error or strain can change an atom's charge by over 1 e. We give no figure for LAPW's own error, and these values are for one functional, one volume and one k-mesh, and for its default basis. A larger basis can still change or remove a faint maximum."}, "notes": ["Sites are numbered by element in the order of the structure's list, and are given only where an element's atoms differ by 0.05 e or more.", "A Bader charge is not an oxidation state: in a salt it's usually smaller, and in an alloy it also counts how the atoms share the space.", "Our own script averages the atoms' charges, and gives any maximum of the density on a bond between two like atoms of a non-metal or metalloid to those atoms.", "Electrons between the atoms, as in an electride, count as an atom's unless the density has a maximum there.", "The values leave out spin–orbit coupling.", "The remaining notes are on the crystal's structure and ground state.", "r²SCAN can give a metal moments that are too large, or that the real one lacks, and can choose the wrong order."], "values": {"mean_charges_e": {"Sc": 1.27, "Si": -2.14, "Te": -1.94}, "charges_of_unlike_sites_e": {"Sc1": 1.33, "Sc2": 1.26}, "mean_basin_volumes_Å3": {"Sc": 13.8, "Si": 28.5, "Te": 37.9}, "electrons_outside_the_atoms_per_formula_unit": 0.15}, "structure": {"cell": {"a": 7.129, "c": 13.013}, "sites": [["Sc", "4c", 0, 0, 0], ["Sc", "16l", 0.1642, 0.6642, 0.1405], ["Si", "8h", 0.3683, 0.8683, 0], ["Te", "4a", 0, 0, 0.25]], "relaxed_in": "r²SCAN", "starting_structure": "a calculated one from the Alexandria database"}, "ground_state": {"method": "r²SCAN", "program": "dft", "energy_above_hull_meV_per_atom": 46, "magnetic_order": "ferromagnetic"}, "notes_on_the_results": {"notes": ["The density has maxima away from the nuclei, whose 0.15 electrons per formula unit belong to no atom.", "Those maxima are faint: on the way to a nearby nucleus the density falls by at most 0.32%. The charges of a formula unit's atoms add up to the electrons outside the atoms, and so depend on them too.", "No other run in this record confirms LAPW's figures.", "The LAPW run was spin-polarised, and its cell of 16 atoms ended with an absolute magnetisation of 6.85 μB, for the first analysis's 6.83."]}, "run_times": {"this_property": ["r²SCAN single point with Bader charges (16 atoms, 288 k-points, spin-polarised): 32 s on 16 vCPUs (AMD EPYC).", "r²SCAN all-electron LAPW single point with Bader charges (16 atoms, 288 k-points, spin-polarised): 7.8 min on 4 vCPUs (Intel Xeon).", "Together these used 40 vCPU-minutes."]}}